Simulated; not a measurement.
{"formula": "Ca3Fe2N4", "space_group": "Imm2", "property": "dielectric response", "method": {"name": "r²SCAN finite displacements for the vibrations and the Born charges, by forces and Berry phases, and HSE06 perturbation theory for the electronic permittivity, at 0 K, in its magnetic order and averaged over that order's domains", "program": "dft", "known_error": "In our tests of this method on magnetic insulators in which HSE06 gave a value, most of them with a U, the electronic permittivity was typically 5% from the measured one (12 crystals, whose mean errors reached 10%), and the static one typically 7% (15, many measured at room temperature, whose mean errors reached 21%)."}, "notes": ["Perturbation theory here doesn't take r²SCAN with spin, so the electronic permittivity is HSE06's, on the same structure.", "The indices and the reflectance, at normal incidence, hold well below the gap and above the vibrations, and the polarisability is by Clausius and Mossotti's relation. A single permittivity is a mean over directions, and the single index and the reflectance follow from the mean electronic permittivity. The principal indices are listed lowest first, and the birefringence is their spread.", "Tensors have x along a and y in the plane of a and b, and a Born tensor is that of the atom at its site's listed position, with a row for each direction of the field. An element's sites are numbered in the structure's order.", "The listed frequencies are harmonic, at Γ and transverse, with each degenerate set given once. Stability away from Γ wasn't calculated.", "The static permittivity is for a cell that keeps its shape, so it leaves out any part from a piezoelectric strain.", "The remaining notes are on the crystal's structure and ground state.", "r²SCAN can choose the wrong magnetic order, or give one to a crystal that really has none."], "caution": "Some of these results are doubtful; see the notes after them.", "structure": {"cell": {"a": 4.822, "b": 10.27, "c": 5.906}, "sites": [["Ca", "2a", 0, 0, 0], ["Ca", "4d", 0, 0.3124, 0.2837], ["Fe", "4d", 0, 0.3846, 0.806], ["N", "2b", 0, 0.5, 0.0287], ["N", "2b", 0, 0.5, 0.5681], ["N", "4d", 0, 0.2211, 0.87]], "relaxed_in": "r²SCAN", "starting_structure": "a calculated one from the Materials Project"}, "values": {"static_permittivity": 13.1, "electronic_permittivity": 5.75, "ionic_permittivity": 7.31, "refractive_index": 2.4, "principal_refractive_indices": [2.133, 2.234, 2.774], "birefringence": 0.641, "reflectance_below_the_gap": 0.169, "electronic_polarisability_Å3_per_formula_unit": 21.4, "static_permittivity_tensor": [[10.8, 0, 0], [0, 14.6, 0], [0, 0, 13.8]], "electronic_permittivity_tensor": [[4.55, 0, 0], [0, 7.69, 0], [0, 0, 4.99]], "born_charges_e": [{"site": "Ca1", "mean": 2.84, "tensor": [[3.01, 0, 0], [0, 3.53, 0], [0, 0, 1.97]]}, {"site": "Ca2", "mean": 2.39, "tensor": [[2.23, 0, 0], [0, 2.02, -0.38], [0, 0.14, 2.92]]}, {"site": "Fe", "mean": 0.39, "tensor": [[-1.5, 0, 0], [0, 2.1, -0.07], [0, -0.6, 0.57]]}, {"site": "N1", "mean": -1.51, "tensor": [[-0.38, 0, 0], [0, -1.78, 0], [0, 0, -2.39]]}, {"site": "N2", "mean": -1.74, "tensor": [[-1.02, 0, 0], [0, -1.54, 0], [0, 0, -2.65]]}, {"site": "N3", "mean": -2.57, "tensor": [[-1.53, 0, 0], [0, -4.23, 1.05], [0, 0.84, -1.95]]}], "infrared_active_frequencies_cm-1": [99, 108, 172, 200, 203, 209, 211, 242, 246, 262, 266, 332, 332, 345, 400, 520, 614, 722, 771, 791, 815], "permittivity_that_each_adds": [0.58, 1.02, 0.42, 0.66, 0.06, 0.16, 0.65, 1.15, 0.31, 0.41, 0.53, 0.04, 0.35, 0.02, 0.14, 0.06, 0.03, 0.13, 0.06, 0.5, 0.02], "other_optical_frequencies_cm-1": [135, 219, 334], "highest_polar_longitudinal_frequency_cm-1": 870}, "ground_state": {"method": "r²SCAN", "program": "dft", "energy_above_hull_meV_per_atom": 88, "magnetic_order": "antiferromagnetic"}, "notes_on_the_results": {"notes": ["Of the 7.31 that the ions add to the mean permittivity, 1.15 comes from the vibration at 242 cm⁻¹ (kinetic energy 51% N and 47% Ca), 1.02 from that at 108 cm⁻¹ (67% N, 22% Ca and 11% Fe) and 0.66 from that at 200 cm⁻¹ (77% Ca and 22% N). The lowest vibration that adds 0.1 or more is at 99 cm⁻¹ (89% Ca), and adds 0.58. The polar vibrations' mean frequency, weighted by what each adds and taken over inverse squares, is 174 cm⁻¹.", "The lowest optical vibration's kinetic energy is 89% Ca, and the highest one's 82% N and 18% Fe.", "Where the gap without exact exchange is narrow or closed, as it is here, HSE06's electronic permittivity can be far off.", "Whether it has a gap depends on its magnetic state, since it is a metal in at least one other that was tried.", "For comparison, the crystal was relaxed again and calculated wholly in PBEsol, with a U of 3.5 eV on Fe. Its volume there is 1.3% smaller. Its gap on the k-mesh is then 0.73 eV. That gives a mean electronic permittivity of 7.81 and a static one of 15.6, with the lowest vibration at 93 cm⁻¹. That relaxation, and any run in PBEsol with phonons or Berry phases, count in this record's times, but not in its values.", "The remaining notes are on the crystal's structure and ground state.", "Without a U, the gap in r²SCAN of a compound with moments on an open d shell can be several times too narrow."]}, "run_times": {"this_property": ["r²SCAN finite-difference Γ-point phonons with their ground state (18 atoms, 84 k-points, spin-polarised): 12 min on 16 vCPUs (Intel Xeon).", "r²SCAN single point with Berry-phase polarisation, 31 runs (18 atoms, 180 k-points, spin-polarised): 30 s to 1.9 min each on 16 vCPUs, summing to 36 min.", "HSE06 single point (18 atoms, 30 k-points, spin-polarised): 71 s on 16 vCPUs (Intel Xeon).", "HSE06 DFPT permittivity and Born charges with their ground state (18 atoms, 30 k-points, further k-points of its own for the field's response, spin-polarised): 8.0 min on 32 vCPUs (Intel Xeon).", "PBEsol+U single point, 4 runs (18 atoms, spin-polarised): from 12 s (18 k-points, light settings) to 17 s (32 k-points) on 4 vCPUs (AMD EPYC), summing to 57 s.", "PBEsol+U single point (18 atoms, 128 k-points, spin-polarised): 22 s on 16 vCPUs (AMD EPYC).", "PBEsol+U search for the lowest filling of the orbitals, 2 runs (18 atoms, 8 k-points, spin-polarised, light settings): 12 to 14 s each on 4 vCPUs (AMD EPYC).", "PBEsol+U relaxation (18 atoms, 63 k-points, spin-polarised, 5 steps): 19 s on 16 vCPUs (AMD EPYC).", "PBEsol+U single point with band energies, 2 runs (18 atoms, 128 k-points, spin-polarised): 22 s (bands at 16 k-points) and 47 s (bands at 147 k-points) on 16 vCPUs (AMD EPYC).", "PBEsol+U DFPT Γ-point phonons, permittivity and Born charges with their ground state (18 atoms, 128 k-points, further k-points of its own for the field's response, spin-polarised): 5.2 min on 16 vCPUs (Intel Xeon).", "Together these used 19 vCPU-hours."]}}